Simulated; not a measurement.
{"material": "amorphous Sn₅₀In₂₉Mg₂₁ oxide", "family": "amorphous oxide semiconductors", "design": {"base": "Sn", "second": "Mg", "second_percent": 21, "third": "In", "third_percent": 29, "fourth": null, "fourth_percent": 0}, "nominal_atomic_percent": {"In": 10.96, "Mg": 7.94, "O": 62.19, "Sn": 18.9}, "method": "One cell of this glass, which learned potentials quenched from the melt and DFT then relaxed. One cell's values scatter about the glass's. Springs kept the hot anions from pairing. So fast a quench leaves more disorder than a real glass has, and the composition may really crystallise or unmix. VASP then calculated the cells in r²SCAN+rVV10 at one k-point, without spin. A cell counts as relaxed if no force is over 0.15 eV/Å. A learned potential proposes how the ions follow a strain or a field, and directions in which it slides are pinned. That can leave one cell's modulus a fifth too high. The moduli are Voigt's averages, an upper bound. Neighbours are counted within 1.32 times the cation's usual distance to its three nearest anions, and their means are over the cations. The mean bond length averages each kind of bond's median. The formation energy is from the elements' crystals and molecules, whose runs had their own cutoff and k-meshes, with no correction. The electrons' responses are plain r²SCAN's. The spectrum is of independent electrons on a finer mesh, with the empty bands raised by HSE06's shift. Tauc's line is fitted where α is 30,000 to 200,000 per cm, and no gap is given where it ends well below the cells' lowest transitions. The index is at 633 nm, from ε∞ in a finite field, with that spectrum's dispersion.", "check_against_measurements": {"summary": "Against measurements on dense films and bulk glasses of oxides and oxynitrides, this method's mean error, and its root-mean-square error in a change, were: density 1% low and 5% (45 cases); Young's modulus 18% low and 21% (29 cases); index 1% high and 3% (34 cases); dielectric constant κ 3% low and 37% (76 cases); Tauc gap 13% low and 23% (31 cases, and 1 with no value). Over amorphous materials of all sorts, they were 1% high and 2% for 50 bond lengths, and 1% high and 13% for 53 coordination numbers. No formation energy or thermal conductivity was compared.", "properties": {"density": {"bar": "met", "least_change_taken_as_resolved": "12%"}, "Young's modulus": {"bar": "missed, with an error in a change of 21% (23% among films), against a bar of 11% and 64% for predicting no change", "least_change_taken_as_resolved": "26%"}, "refractive index": {"bar": "missed, with an error in a change of 4.1% among films, against a bar of 3.5% and 19% for predicting no change", "least_change_taken_as_resolved": "7%"}, "dielectric constant κ": {"bar": "missed, with an error in a change of 37% (45% among films), against a bar of 15% and 90% for predicting no change", "least_change_taken_as_resolved": "57%"}, "mean bond length": {"bar": "missed, with an error in a change of 2.7% among films, against a bar of 2% and 22% for predicting no change", "least_change_taken_as_resolved": "4%"}, "mean coordination number": {"bar": "missed, with an error in a change of 13% (15% among films), against a bar of 10% and 69% for predicting no change", "least_change_taken_as_resolved": "17%"}}}, "atoms_in_the_cell": {"In": 10, "Mg": 8, "O": 61, "Sn": 19}, "density_g_per_cm3": 6.02, "youngs_modulus_gpa": 134.449, "mean_coordination": 5.757, "mean_bond_length_angstrom": 2.1, "formation_energy_ev_per_atom": -1.975, "bulk_modulus_gpa": 113.942, "shear_modulus_gpa": 51.579, "failures": [], "structure_from_the_learned_potential": {"cubic_cell_side_angstrom": 10.813, "positions_angstrom": {"In": [[5.991, 4.493, 9.332], [1.15, 10.752, 2.994], [4.315, 7.225, 9.298], [2.104, 7.409, 3.133], [7.368, 1.672, 7.922], [10.47, 3.047, 8.803], [7.654, 7.365, 7.15], [7.392, 8.55, 10.431], [1.602, 8.72, 0.075], [7.366, 10.33, 5.327]], "Mg": [[2.145, 5.426, 10.641], [1.992, 0.463, 8.599], [10.206, 7.88, 5.116], [8.695, 2.189, 4.421], [5.28, 0.863, 10.146], [3.486, 6.548, 6.118], [2.416, 9.242, 6.074], [5.291, 7.539, 4.164]], "O": [[1.571, 2.972, 4.731], [10.362, 0.975, 4.136], [4.593, 5.228, 7.91], [3.609, 8.899, 10.376], [4.056, 7.087, 2.318], [10.715, 5.113, 8.937], [2.613, 9.392, 2.008], [8.788, 9.792, 9.418], [3.327, 10.532, 7.301], [0.806, 8.409, 6.796], [2.157, 3.767, 9.443], [7.708, 3.475, 2.533], [8.542, 1.079, 0.989], [8.325, 1.135, 6.171], [6.867, 3.435, 4.78], [9.233, 3.874, 10.559], [8.92, 8.96, 6.27], [5.783, 7.479, 0.406], [4.829, 5.692, 5.126], [3.823, 7.983, 7.406], [2.094, 0.197, 4.999], [5.667, 9.413, 2.945], [7.294, 0.887, 3.695], [9.332, 6.877, 3.536], [5.999, 10.122, 0.328], [6.569, 6.263, 3.015], [8.257, 9.199, 1.672], [10.615, 3.159, 6.68], [0.605, 1.661, 10.164], [3.181, 7.972, 4.807], [9.69, 7.441, 8.425], [5.931, 1.656, 1.512], [3.361, 1.176, 10.005], [0.872, 7.165, 1.325], [5.951, 0.244, 8.39], [2.042, 4.097, 1.246], [1.911, 6.948, 9.388], [7.428, 6.061, 8.872], [7.567, 5.827, 5.753], [6.241, 8.297, 8.571], [0.256, 0.307, 7.351], [9.089, 1.563, 9.1], [8.974, 7.193, 0.388], [10.496, 6.184, 6.06], [5.338, 0.093, 5.71], [4.584, 4.081, 2.436], [1.796, 5.342, 3.821], [6.298, 8.524, 5.823], [9.605, 4.02, 4.231], [2.111, 1.691, 2.152], [7.055, 3.716, 7.639], [6.79, 4.774, 0.422], [4.196, 5.485, 10.562], [4.572, 2.939, 6.675], [0.672, 9.875, 9.437], [2.033, 5.285, 6.78], [0.347, 8.746, 3.612], [0.019, 9.979, 1.194], [2.215, 2.028, 7.154], [4.081, 2.199, 4.072], [6.433, 2.466, 9.872]], "Sn": [[9.077, 5.767, 9.889], [9.916, 0.278, 10.519], [5.975, 4.53, 6.188], [5.359, 5.751, 1.473], [3.728, 1.228, 5.848], [0.688, 6.606, 7.8], [0.551, 1.455, 5.784], [7.678, 2.896, 0.606], [2.676, 3.535, 3.116], [3.067, 3.796, 7.698], [5.867, 2.656, 3.241], [0.439, 4.583, 5.221], [9.909, 8.089, 2.013], [2.245, 2.366, 0.251], [7.014, 10.715, 1.991], [5.151, 9.56, 7.321], [10.145, 9.426, 7.884], [8.092, 5.271, 3.82], [4.537, 8.913, 1.368]]}}, "structure_relaxed_by_dft": {"cubic_cell_side_angstrom": 10.806, "positions_angstrom": {"In": [[5.994, 4.494, 9.332], [1.157, 10.741, 2.989], [4.296, 7.209, 9.277], [2.105, 7.404, 3.128], [7.365, 1.673, 7.913], [10.468, 3.033, 8.786], [7.643, 7.36, 7.139], [7.381, 8.53, 10.417], [1.605, 8.721, 0.063], [7.352, 10.327, 5.321]], "Mg": [[2.122, 5.429, 10.655], [1.994, 0.465, 8.595], [10.199, 7.881, 5.111], [8.693, 2.193, 4.41], [5.273, 0.858, 10.133], [3.472, 6.54, 6.103], [2.416, 9.237, 6.069], [5.288, 7.536, 4.16]], "O": [[1.573, 2.972, 4.727], [10.357, 0.981, 4.112], [4.59, 5.235, 7.914], [3.614, 8.894, 10.356], [4.053, 7.088, 2.317], [10.729, 5.103, 8.925], [2.618, 9.397, 1.998], [8.783, 9.772, 9.424], [3.323, 10.528, 7.301], [0.802, 8.409, 6.787], [2.164, 3.763, 9.453], [7.708, 3.474, 2.534], [8.532, 1.075, 0.987], [8.325, 1.131, 6.163], [6.86, 3.425, 4.782], [9.216, 3.873, 10.536], [8.908, 8.956, 6.267], [5.783, 7.473, 0.413], [4.817, 5.673, 5.125], [3.803, 7.978, 7.387], [2.094, 0.198, 4.997], [5.662, 9.415, 2.942], [7.293, 0.885, 3.691], [9.331, 6.873, 3.527], [6.001, 10.116, 0.323], [6.56, 6.257, 3.021], [8.255, 9.187, 1.688], [10.6, 3.164, 6.667], [0.596, 1.668, 10.187], [3.186, 7.971, 4.799], [9.699, 7.44, 8.433], [5.918, 1.648, 1.513], [3.357, 1.178, 9.994], [0.878, 7.152, 1.312], [5.955, 0.234, 8.382], [2.014, 4.092, 1.263], [1.913, 6.945, 9.38], [7.43, 6.072, 8.877], [7.563, 5.822, 5.746], [6.222, 8.281, 8.561], [0.258, 0.311, 7.34], [9.086, 1.552, 9.089], [8.969, 7.169, 0.4], [10.487, 6.186, 6.058], [5.333, 0.095, 5.706], [4.579, 4.075, 2.432], [1.802, 5.344, 3.826], [6.288, 8.513, 5.813], [9.609, 4.023, 4.213], [2.13, 1.679, 2.157], [7.063, 3.724, 7.643], [6.778, 4.764, 0.431], [4.177, 5.484, 10.565], [4.577, 2.935, 6.693], [0.672, 9.879, 9.426], [2.032, 5.273, 6.774], [0.35, 8.744, 3.607], [0.014, 9.966, 1.19], [2.208, 2.034, 7.155], [4.081, 2.212, 4.089], [6.424, 2.458, 9.864]], "Sn": [[9.093, 5.768, 9.867], [9.905, 0.278, 10.514], [5.975, 4.523, 6.191], [5.354, 5.749, 1.473], [3.723, 1.231, 5.853], [0.694, 6.607, 7.791], [0.542, 1.456, 5.77], [7.672, 2.894, 0.607], [2.675, 3.535, 3.119], [3.065, 3.795, 7.706], [5.862, 2.65, 3.239], [0.438, 4.584, 5.218], [9.911, 8.083, 2.004], [2.244, 2.365, 0.261], [7.014, 10.706, 1.986], [5.141, 9.549, 7.318], [10.135, 9.429, 7.876], [8.088, 5.271, 3.815], [4.537, 8.908, 1.36]]}}, "run_times": ["melt and quench on the learned potential PET-MAD-S 1.6 (with VASP's single points, to correct its pressure), 6 runs (98 to 103 atoms): 2,789 to 5,829 s each on 16 vCPUs (AMD EPYC, Intel Xeon).", "r²SCAN+rVV10 relaxation in VASP, 6 runs (98 to 103 atoms): 425 to 1,096 s each on 16 vCPUs (AMD EPYC, Intel Xeon).", "r²SCAN response to a field in VASP, 4 runs (98 to 103 atoms): 1,641 to 2,820 s each on 16 vCPUs (AMD EPYC, Intel Xeon).", "r²SCAN+rVV10 force constants in VASP, 4 runs (98 to 103 atoms): 785 to 1,342 s each on 16 vCPUs (AMD EPYC).", "r²SCAN+rVV10 elastic constants in VASP, 6 runs (98 to 103 atoms): 1,205 to 1,929 s each on 16 vCPUs (AMD EPYC, Intel Xeon).", "HSE06 levels in VASP, 4 runs (98 to 103 atoms): 231 to 356 s each on 16 vCPUs (AMD EPYC, Intel Xeon).", "r²SCAN optical spectrum in VASP, 4 runs (98 to 103 atoms): 1,384 to 1,975 s each on 16 vCPUs (AMD EPYC)."]}